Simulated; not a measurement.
{"formula": "NaSmSe2", "space_group": "R-3m", "property": "point defect", "of": {"defect": "Se vacancy"}, "method": {"name": "DD-RSH-CAM supercell at one k-point, with the atoms held where r²SCAN+rVV10 left them after a search in PBEsol, and corrected for its size", "program": "VASP 6.6.1, with our DFT code for the band gap and the permittivities, and pydefect 0.10.1 for the correction", "known_error": "Seven anion vacancies' levels were 0.2 eV from measured ones on average."}, "notes": ["Charges from +2 to 0 were calculated, in a supercell of 48 atoms whose images lie 11.1 Å apart. There, at one mean-value k-point, away from Γ, VASP relaxed six defect structures with PBEsol, and then, with r²SCAN+rVV10, the best at each charge that the defect held. A relaxation stops, often at its first step in the second functional, once it is predicted to gain under 4 meV more in the first or 8 meV in the second, and that gain is counted. One that runs out of steps may have up to 50 meV left. The size correction (after Kumagai and Oba) uses a static permittivity of 9.2 to 16.2 by axis.", "The remaining notes are on the crystal's structure and ground state.", "Sm is calculated as trivalent, with its 4f electrons held in the core, so their moment and levels are left out. Its PAW file is pslibrary's, regenerated with an added f projector that was set by agreement with VASP.", "Sm's empty 4f level may really lie below the conduction band, and narrow the gap.", "The gap in r²SCAN+rVV10 is usually too narrow, unless a real 4f level lies inside it."], "caution": "Some of these results are doubtful; see the notes after them.", "structure": {"cell": {"a": 4.191, "c": 20.617}, "sites": [["Na", "3a", 0, 0, 0], ["Sm", "3b", 0, 0, 0.5], ["Se", "6c", 0, 0, 0.2458]], "relaxed_in": "r²SCAN+rVV10", "starting_structure": "a calculated one from the Materials Project"}, "values": {"host_band_gap_eV": 3.01, "stable_charges": [2, 1, 0], "further_charges_may_be_stable": true, "transition_levels": [{"charges": "+2/+1", "above_valence_band_eV": 2.14, "below_conduction_band_eV": 0.87}, {"charges": "+1/0", "above_valence_band_eV": 2.81, "below_conduction_band_eV": 0.2}]}, "ground_state": {"method": "r²SCAN+rVV10", "program": "our DFT code", "energy_above_hull_meV_per_atom": 0, "magnetic_order_without_4f_moments": "none"}, "notes_on_the_results": {"notes": ["VASP then ran DD-RSH-CAM on three of the defect's structures and on the perfect cell, with the atoms held. Those are the states that were stable in r²SCAN or might become so, and the hybrid hasn't tested any other charge. The valence-band top is the perfect cell's highest level, moved by r²SCAN's step from its k-point to the true top, and the gap of 3.0 eV is DD-RSH-CAM's by our DFT code. The 4f electrons of Sm are held in the core, so any band edge, level or trapping that they would bring is left out. DD-RSH-CAM's share of exact exchange falls from 100% at short range to 18% at long range, which is the inverse of the crystal's electronic permittivity, and is half way between at 0.4 Å.", "As the Fermi level rises through the gap, the defect's charge goes from +2 to +1, then 0. (+2/+1) lies 2.14 eV above the valence-band top and 0.87 eV below the conduction-band bottom. (+1/0) lies 2.81 eV above the valence-band top and 0.20 eV below the conduction-band bottom. No negative state was found to be stable in the gap.", "Counting from the valence-band top, the study from r²SCAN+rVV10's energies, in HSE06's gap of 2.5 eV, has (+2/+1) at 1.57 eV; (+1/0) at 2.39 eV. That puts (+2/+1) 0.97 eV and (+1/0) 0.15 eV below HSE06's conduction-band bottom. Not all of that study's levels are settled.", "At a charge of +2, its 3 nearest Sm (at first 2.92 Å away) move about 0.3 Å outwards, and its 3 nearest Na (at first 3.02 Å away) move about 0.25 Å outwards. At a charge of +1, with one unpaired electron and 73% of the atoms' spin on three Sm, its 3 nearest Sm (at first 2.92 Å away) move about 0.1 Å outwards, and its 3 nearest Na (at first 3.02 Å away) move about 0.1 Å outwards. At a charge of 0, its 3 nearest Sm (at first 2.92 Å away) move about 0.05 Å inwards, and its 3 nearest Na (at first 3.02 Å away) move about 0.05 Å inwards.", "No run was made at a negative charge, since the search stops where PBEsol shows no level of the defect's own for more electrons, so such a state isn't ruled out.", "The remaining notes are on the crystal's structure and ground state.", "An estimate puts this formula's other structure higher. It rests on a stored DFT result in VASP's r²SCAN+rVV10, shifted by a fit to the scale of our DFT code's r²SCAN+rVV10. Only the shift depends on a structure that a learned potential relaxed."]}, "run_times": {"this_property": ["Our DFT code, r²SCAN DFPT permittivity and Born charges with their ground state (4 atoms, 196 k-points, 256-point k-mesh for the field's response in a reduced basis, 1,944-point k-mesh for the sum of the electric susceptibility): 3.4 min on 4 vCPUs (AMD EPYC).", "Our DFT code, RPA@r²SCAN dielectric matrix at one q-point with its ground state (4 atoms, 4 k-points, 938 empty bands, 150 eV screening cutoff): 13 s on 16 vCPUs (Intel Xeon).", "Our DFT code, DD-RSH-CAM single point (4 atoms, 108 k-points): 17 s on 16 vCPUs (AMD EPYC).", "Our DFT code, r²SCAN single point, 2 runs (4 atoms): 6 s (108 k-points) and 8 s (392 k-points) on 4 vCPUs (AMD EPYC).", "Our DFT code, r²SCAN single point with band energies, 3 runs (4 atoms): from 5 s (196 k-points, bands at 4 k-points) to 9 s (108 k-points, bands at 68 k-points) on 4 vCPUs (AMD EPYC), summing to 20 s.", "Our DFT code, HSE06 single point with band energies (4 atoms, 108 k-points, bands at 1 k-point): 18 s on 16 vCPUs (AMD EPYC).", "Our DFT code, r²SCAN DFPT Γ-point phonons, permittivity and Born charges with their ground state (4 atoms, 196 k-points, 256-point k-mesh for the field's response in a reduced basis, 1,944-point k-mesh for the sum of the electric susceptibility): 4.8 min on 4 vCPUs (AMD EPYC).", "pydefect, finite-size charge corrections, 8 runs: 2 to 4 s each on 4 vCPUs, summing to 25 s.", "Its runs, timed or not, include those on the perfect crystal, and the semilocal search for the defect's structures."]}}